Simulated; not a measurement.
{"formula": "EuRh2P2", "space_group": "I4/mmm", "property": "Bader charges", "method": {"name": "r²SCAN, with Bader's analysis of the density", "program": "our DFT code", "known_error": "In our tests on over 100 crystals, our DFT code's and VASP's mean charges of an element differed by 0.01 e in the median, and by about 0.3 e at most, in perchlorates, where our DFT code's match a calculation with all the electrons."}, "notes": ["A Bader charge is not an oxidation state: in a salt it's usually smaller, and in an alloy it also counts how the atoms share the space.", "Our own script averages the atoms' charges, and gives any maximum of the density on a bond between two like atoms of a non-metal or metalloid to those atoms.", "Electrons between the atoms, as in an electride, count as an atom's unless the density has a maximum there.", "The remaining notes are on the crystal's structure and ground state.", "A real form can lie above another if it is made at high pressure or temperature. DFT can also misrank two forms, as r²SCAN puts rutile above anatase, and hcp Co above bcc.", "r²SCAN can make the volume of a compound of divalent Eu 5% too small.", "r²SCAN puts europium's filled 4f states too high, which often closes a gap.", "r²SCAN can choose the wrong magnetic order in a metal."], "values": {"mean_charges_e": {"Eu": 1.38, "Rh": -0.25, "P": -0.44}, "mean_basin_volumes_Å3": {"Eu": 16.7, "Rh": 16.0, "P": 15.6}}, "structure": {"cell": {"a": 4.014, "c": 9.911}, "sites": [["Eu", "2a", 0, 0, 0], ["Rh", "4d", 0, 0.5, 0.25], ["P", "4e", 0, 0, 0.3846]], "relaxed_in": "r²SCAN", "starting_structure": "a calculated one from the Materials Project"}, "ground_state": {"method": "r²SCAN", "program": "our DFT code", "energy_above_hull_meV_per_atom": 70, "magnetic_order": "antiferromagnetic"}, "notes_on_the_results": {"notes": ["The remaining notes are on the crystal's structure and ground state.", "The crystal lies 70 meV per atom above another structure of this formula, one built by analogy with a form of EuIr₂P₂, in space group P3_221."]}, "run_times": {"this_property": ["Our DFT code, r²SCAN single point with Bader charges (10 atoms, 576 k-points, spin-polarised): 28 s on 16 vCPUs (AMD EPYC)."]}}